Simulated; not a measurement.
{"formula": "AlCrSe3", "space_group": "P2_1/m", "property": "relaxed structure and formation energy", "method": {"name": "r²SCAN+rVV10", "program": "dft", "known_error": "On layered crystals in our tests, it missed measured formation enthalpies by 0.08 eV per atom and volumes by 1.9% on average. Its competing phases and elements may have used any of our builds. Put on one zero, their energies agreed within 0.13 meV per atom in nine of ten, but about one magnetic run in fifty ended in another state."}, "notes": ["A learned potential took the relaxation's first steps, and DFT finished it. No distortion of lower symmetry was looked for, except any that an order of spins or orbitals brings, so the crystal may be unstable against one.", "The hull is built from a list of measured and predicted phases of these elements, in the same method. Most of those were relaxed by a learned potential and then loosely by DFT, which in a few left the potential's cell as it was.", "In our tests the cohesive energies of 22 transition metals missed by 0.4 eV per atom on average, and a compound carries its elements' errors in proportion.", "A label such as Se1 counts that element's sites, in the structure's order.", "The formation energy is relative to fcc Al, antiferromagnetic bcc Cr and trigonal Se.", "Its gap is called direct or indirect in the zone of the magnetic cell, which is twice as large as the crystal's primitive cell and folds its bands.", "Without a U, the gap in r²SCAN+rVV10 of a compound with moments on an open d shell can be several times too narrow.", "r²SCAN+rVV10 can choose the wrong magnetic order, or give one to a crystal that really has none."], "values": {"formation_energy_eV_per_atom": -0.875, "energy_above_hull_meV_per_atom": 60, "cohesive_energy_eV_per_atom": 3.99, "band_gap_eV": 1.28, "gap_is_direct": false, "least_direct_gap_eV": 1.3, "density_g_per_cm3": 4.47, "volume_Å3_per_atom": 23.47, "magnetic_order": "antiferromagnetic", "kind_of_order_is_decided_in_this_method": true, "net_moment_μB_per_formula_unit": 0.0, "dimensions_of_bonding": 2, "is_polar": false, "nearest_neighbours_Å": {"Al–Se": 2.33, "Cr–Se": 2.53}, "neighbours": {"Al": "4 Se (1 at 2.33, 2 at 2.39 and 1 at 2.43 Å) [AlSe₄ tetrahedron, angles 97 to 130°]", "Cr": "6 Se at 2.53 to 2.59 Å [CrSe₆ octahedron, angles 86 to 98°]", "Se1": "1 Al at 2.43 Å and 3 Cr (1 at 2.58 and 2 at 2.59 Å)", "Se2": "1 Al at 2.33 Å and 2 Cr at 2.53 Å", "Se3": "2 Al at 2.39 Å and 1 Cr at 2.56 Å"}, "shortest_distances_of_other_pairs_Å": {"Al–Cr": 3.42, "Al–Al": 3.73, "Cr–Cr": 3.73}, "lowest_mixture_of_other_formulas": [{"formula": "Cr2Se3", "space_group": "R-3", "share_of_atoms": 0.5, "formation_energy_eV_per_atom": -0.834, "structure_is_from": "the Materials Project"}, {"formula": "Al2Se3", "space_group": "Pnma", "share_of_atoms": 0.5, "formation_energy_eV_per_atom": -0.996, "structure_is_by_analogy": true}], "energy_above_that_mixture_meV_per_atom": 40}, "structure": {"cell": {"a": 6.253, "b": 3.726, "c": 10.147, "beta": 96.9}, "sites": [["Al", "2e", 0.0144, 0.25, 0.2468], ["Cr", "2e", 0.5336, 0.25, 0.6635], ["Se", "2e", 0.2659, 0.25, 0.4488], ["Se", "2e", 0.6383, 0.25, 0.2179], ["Se", "2e", 0.8356, 0.25, 0.8573]], "relaxed_in": "r²SCAN+rVV10", "before_relaxation": {"source": "a calculated one from the Alexandria database", "space_group": "P2_1/m", "cell": {"a": 6.321, "b": 3.759, "c": 10.907, "beta": 97.69}, "sites": [["Al", "2e", 0.0178, 0.25, 0.2588], ["Cr", "2e", 0.5292, 0.25, 0.6555], ["Se", "2e", 0.2752, 0.25, 0.4481], ["Se", "2e", 0.6412, 0.25, 0.2351], ["Se", "2e", 0.8333, 0.25, 0.8392]]}}, "notes_on_the_results": {"notes": ["Through its 4 Se, Al shares edges with 2 Cr, and corners with 2 Al (Al–Se–Al 103°) and 3 Cr. Through its 6 Se, Cr shares edges with 2 Al and 4 Cr, and corners with 3 Al.", "The strongest bonds, judged by their lengths, form layers, and the shortest contact between those is Se–Se at 3.83 Å.", "The crystal lies 60 meV per atom above another structure of this formula, one built by analogy with a form of GaCrSe₃, in space group Pnma. That structure has a formation energy of −0.936 eV per atom and 23.4 Å³ per atom, and is listed with 20 atoms in its primitive cell. On its own mesh of k-points, that structure's gap is 1.5 eV in r²SCAN+rVV10 (a full calculation may find another magnetic order, and a gap that differs by about 1 eV).", "The Al₂Se₃ in the mixture lies 5 meV per atom below a measured form, which is in space group Cc (COD 2310488)."]}, "run_times": {"relaxation_and_ground_state": ["The learned potential PET-OMat, first guess at the structure, which DFT may not use (10 atoms): 10 s on 4 vCPUs (AMD EPYC).", "r²SCAN+rVV10 single point, 7 runs (10 atoms): from 6 s (36 k-points, light settings) to 23 s (36 k-points, spin-polarised, light settings) on 4 vCPUs (Intel Xeon), summing to 96 s.", "r²SCAN+rVV10 single point, 15 runs (spin-polarised, light settings): from 6 s (20 atoms, 20 k-points) to 22 s (20 atoms, 96 k-points) on 16 vCPUs, summing to 2.9 min.", "r²SCAN+rVV10 relaxation, 7 runs (spin-polarised): from 8 s (20 atoms, 18 k-points, 2 steps) to 47 s (10 atoms, 36 k-points, 8 steps) on 16 vCPUs, summing to 2.6 min.", "r²SCAN+rVV10 single point with band energies, 4 runs (20 atoms, 84 k-points, spin-polarised): from 17 s (bands at 20 k-points) to 38 s (bands at 60 k-points) on 16 vCPUs (AMD EPYC), summing to 1.7 min.", "Together these used 2.0 vCPU-hours."]}}